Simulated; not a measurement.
{"formula": "LuInI6", "space_group": "C2", "property": "spin–orbit splittings at the band edges", "method": {"name": "r²SCAN with spin–orbit coupling", "program": "dft", "known_error": "In our tests on 11 semiconductors with no atom heavier than tellurium, r²SCAN's split-off energies were typically 5% under the measured ones (in Carrier and Wei, arXiv:cond-mat/0403409), while its gaps are usually too narrow, and its spin splittings have had only one test against measurement (Sakano et al., arXiv:1205.3005)."}, "notes": ["The bands, and so the gap, were made self-consistent with spin–orbit coupling, with no atom moved.", "Coordinates of k are in the reciprocal axes of the conventional cell.", "The remaining notes are on the crystal's structure and ground state.", "The gap of a halide in r²SCAN+rVV10 is typically 25 to 35% too narrow, by our tests.", "With spin–orbit coupling a gap in r²SCAN+rVV10 is usually too narrow, so it needn't be nearer the real one than the gap without."], "values": {"r²SCAN_gap_without_the_coupling_eV": 1.86, "r²SCAN_gap_with_the_coupling_eV": 1.61, "valence_top_at": "near k = (0.02, 0, 0)", "conduction_bottom_at": "near k = (0.64, 0.01, −0.52)", "valence_spin_splitting_meV": 5, "valence_spin_splitting_coefficient_α_eV_Å": 0.15, "conduction_spin_splitting_meV": 59}, "structure": {"cell": {"a": 7.319, "b": 12.677, "c": 7.326, "beta": 109.08}, "sites": [["Lu", "2a", 0, 0, 0], ["In", "2a", 0, 0.333, 0], ["I", "4c", 0.2364, 0.1682, 0.2499], ["I", "4c", 0.245, 0.3368, 0.7545], ["I", "4c", 0.2495, 0.4938, 0.2471]], "relaxed_in": "r²SCAN+rVV10", "starting_structure": "a guess, made by putting other elements into another crystal's structure, and relaxing or resizing it with learned potentials"}, "ground_state": {"method": "r²SCAN+rVV10", "program": "dft", "energy_above_hull_meV_per_atom": 12, "magnetic_order": "none"}, "notes_on_the_results": {"notes": ["Without the coupling, neither edge is a threefold level that lies clear of the other bands, so no split-off energy is given.", "Spins at the valence edge: the band's two branches lie 5.5 meV apart. The edge lies 0.019 Å⁻¹ from Γ, where time reversal makes them meet, and under 1 meV higher than the band there. Near Γ they part by 2αk, with a linear coefficient α of 0.15 eV Å roughly along [3 0 2], 0.07 roughly along [2 0 −3], and next to nothing at right angles to both. The spins keep mostly to one axis, along [2 0 −1]. Their component along it makes up 97% of their squared length, with each direction of k weighted by its splitting squared. But the spin–orbit field that splits the branches keeps less to one axis than the spins do, since they follow it more fully along some axes than along others. The field's share, which is the largest α² over the sum of α² along α's three principal axes, is 80%, and counts as the overall share. Rashba's pattern makes up 28% of the spins' squared length, with the same weights.", "Spins at the conduction edge: the band's two branches lie 59 meV apart, with their spins roughly along [1 0 2]. The edge is a valley away from the k-points at which time reversal makes them meet, so it has no linear coefficient. Of such points the band comes nearest to the edge at the zone-boundary point k = (0.5, 0.5, −0.5), 109 meV higher, near which its branches part by 2αk, with α of 0.20 eV Å roughly along [1 3 −1], 0.15 roughly along [3 −1 0], and next to nothing at right angles to both."]}, "run_times": {"this_property": ["r²SCAN single point, 2 runs (8 atoms): 16 s (30 k-points) and 38 s (5×5×5 k-mesh) on 4 vCPUs (Intel Xeon).", "r²SCAN single point with band energies, 3 runs (8 atoms, 30 k-points): from 27 s (bands at 17 k-points) to 49 s (bands at 80 k-points) on 4 vCPUs (Intel Xeon), summing to 1.8 min.", "r²SCAN+SOC single point with band energies (8 atoms, 30 k-points, with a search for the band edges over many further k-points): 1.8 min on 16 vCPUs (Intel Xeon).", "Together these used 39 vCPU-minutes."]}}